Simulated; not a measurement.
{"formula": "Tl2TcCl2F4", "space_group": "C2/m", "property": "effective masses", "method": {"name": "r²SCAN without spin–orbit coupling or phonons, as the bare bands' conductivity masses, averaged over each edge's carriers at 300 K", "program": "The DFT code and BoltzTraP2 26.3.1"}, "notes": ["A carrier's mass is the harmonic mean over directions.", "The distance to the next band is the least at one k-point, among the states within 0.1 eV of the edge.", "Spin–orbit coupling on its heavy atoms can change the masses markedly.", "The moments are held in their order, which a real crystal may have lost at 300 K. Another order, even of nearly the same energy, can halve or double a heavy mass.", "Values are capped at 50 mₑ. A heavier mass is only rough, and the interpolation's noise can make it far too light.", "The remaining notes are on the crystal's structure and ground state.", "r²SCAN can choose the wrong magnetic order, or give one to a crystal that really has none."], "caution": "Some of these results are doubtful; see the notes after them.", "values": {"electron_mass_mₑ": 20, "electron_masses_by_direction_mₑ": {"at 9° from [10−1]": 12, "along b": 17, "at 32° from [101]": "over 50"}, "electron_density_of_states_mass_mₑ": 17, "effective_density_of_conduction_states_at_300_K_per_cm3": 1.8e+21, "distance_to_the_next_conduction_band_of_its_spin_eV": 0.01, "hole_mass_mₑ": 39, "hole_masses_by_direction_mₑ": {"along b": 14, "at 7° from c": "over 50", "at 7° from the normal to the bc plane": "over 50"}, "hole_density_of_states_mass_mₑ": 21, "effective_density_of_valence_states_at_300_K_per_cm3": 2.4e+21, "distance_to_the_next_valence_band_of_its_spin_eV": 0.07}, "structure": {"cell": {"a": 11.547, "b": 6.205, "c": 5.188, "beta": 93.29}, "sites": [["Tl", "4i", 0.3609, 0, 0.3304], ["Tc", "2a", 0, 0, 0], ["Cl", "4i", 0.1838, 0, 0.8178], ["F", "8j", 0.0539, 0.2281, 0.2338]], "relaxed_in": "r²SCAN", "starting_structure": "a calculated one from the Alexandria database"}, "ground_state": {"method": "r²SCAN", "program": "dft", "energy_above_hull_meV_per_atom": 31, "magnetic_order": "antiferromagnetic"}, "notes_on_the_results": {"notes": ["Electrons: 12.4 mₑ at 9° from [10−1], 16.6 along b and 88 at 32° from [101], with a harmonic mean of 19.7. Their density-of-states mass, with all bands and valleys, is 17.3 mₑ. At the edge's own wavevector, the next band of its spin lies 0.06 eV higher. Among the states within 0.1 eV of the edge, that vertical distance falls to about 0.01 eV.", "Holes: 13.5 mₑ along b, 470 at 7° from c and 860 at 7° from the normal to the bc plane, with a harmonic mean of 38.8. Their density-of-states mass, with all bands and valleys, is 21.2 mₑ. At the edge's own wavevector, the next band of its spin lies 0.07 eV lower. Among the states within 0.1 eV of the edge, that vertical distance is no smaller.", "The magnetic cell is twice as large as the crystal's primitive cell. That folds the bands, so the next band can be the same one, brought from another wavevector.", "A check of the slopes at some points suggests that the interpolation makes the electrons about 10% too heavy.", "The remaining notes are on the crystal's structure and ground state.", "Without a U, the gap in r²SCAN of a compound with moments on an open d shell can be several times too narrow."], "on_the_method": {"known_error": "We have no test on magnets or on bands as narrow as its electrons' and holes', whose masses depend strongly on the functional, and whose real carriers often hop as small polarons."}}, "run_times": {"this_property": ["r²SCAN single point with band energies, 5 runs (18 atoms, 108 k-points, spin-polarised): from 25 s (bands at 273 k-points) to 90 s (bands at 320 k-points) on 16 vCPUs, summing to 4.8 min.", "BoltzTraP2, band interpolation and Boltzmann transport (18 atoms, 12 bands, 543 irreducible k-points): 6 s on 4 vCPUs (AMD EPYC).", "Together these used 78 vCPU-minutes."]}}